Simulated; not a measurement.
{"formula": "C12H18N2O2", "space_group": "C2/c", "property": "orbital make-up of the electronic states", "method": {"name": "r²SCAN+rVV10, with Löwdin's projections of the states", "program": "our DFT code", "known_error": "In our tests on 61 crystals, our DFT code and VASP agreed within 0.05 eV on a centre and 1 point on a share nine times in ten, but another choice of orbitals often changes a share by 10 to 60% of itself, and typically moves a centre by 0.1 eV, or by 0.3 for an early metal's d and 0.7 for a metal's p."}, "notes": ["Our DFT code projects the states on free atoms' orbitals, made orthogonal by Löwdin's method, and our own script averages over energy, so counts and shares are approximate.", "A shell's centre is the mean energy of the middle 80% of its filled states, over all its element's atoms, and its marks are the means around their 10% and 90% points. Its count includes its share of the bonds, so a formally empty shell has one too.", "What a shell has below the lowest energy that is counted, as in the 2s bands of N, O and F, is left out, so its count can be short.", "Energies are from the valence-band top, and states are counted down to −12 eV. A shell may have gaps between its marks, so its centre is a mean and needn't be a level. Weight in a distant band can pull a mark far out, and the centre too.", "The shares of the highest filled and the lowest empty state are means over any states that are degenerate with them. Those within 0.3 eV can differ, since a flatter band nearby can outweigh that state.", "The rest of the states lies in shells that aren't named, such as most elements' outer s, or in no orbital, as between the atoms.", "The remaining notes are on the crystal's structure and ground state.", "In a crystal of molecules, the gap in r²SCAN+rVV10 was typically 35 to 45% narrower than by G₀W₀ in our tests."], "values": {"filled_shells": {"C 2p": {"electrons_per_atom": 2.8, "centre_eV": -5.65, "lower_mark_eV": -9.2, "upper_mark_eV": -2.0}, "H 1s": {"electrons_per_atom": 0.6, "centre_eV": -6.0, "lower_mark_eV": -9.4, "upper_mark_eV": -3.5}, "O 2p": {"electrons_per_atom": 4.7, "centre_eV": -4.98, "lower_mark_eV": -9.5, "upper_mark_eV": -1.4}, "N 2p": {"electrons_per_atom": 3.1, "centre_eV": -4.56, "lower_mark_eV": -8.6, "upper_mark_eV": -0.9}}, "shares_within_0.3_eV_of_the_valence_band_top_percent": {"C 2p": 62, "O 2p": 36, "the rest": 2}, "shares_within_0.3_eV_of_the_conduction_band_bottom_percent": {"C 2p": 87, "H 1s": 3, "the rest": 10}, "shares_of_the_highest_filled_state_percent": {"C 2p": 61, "O 2p": 37, "the rest": 1}, "shares_of_the_lowest_empty_state_percent": {"C 2p": 88, "H 1s": 2, "the rest": 10}}, "structure": {"cell": {"a": 11.768, "b": 9.195, "c": 11.289, "beta": 119.62}, "sites": [["C", "8f", 0.0443, 0.066, 0.151], ["C", "8f", 0.0628, 0.3461, 0.6711], ["C", "8f", 0.0733, 0.348, 0.8911], ["C", "8f", 0.0742, 0.2872, 0.2756], ["C", "8f", 0.1009, 0.0559, 0.3859], ["C", "8f", 0.1353, 0.3466, 0.8135], ["H", "8f", 0.0538, 0.1319, 0.0759], ["H", "8f", 0.0858, 0.0416, 0.6558], ["H", "8f", 0.0962, 0.3477, 0.206], ["H", "8f", 0.1303, 0.354, 1.0014], ["H", "8f", 0.1277, 0.3361, 0.3765], ["H", "8f", 0.1301, 0.0568, 0.8857], ["H", "8f", 0.1645, 0.1031, 0.4861], ["H", "8f", 0.2177, 0.3542, 0.6485], ["H", "8f", 0.2411, 0.3487, 0.8639], ["O", "8f", 0.1189, 0.3452, 0.5914], ["N", "8f", 0.1211, 0.1365, 0.2848]], "relaxed_in": "r²SCAN+rVV10", "starting_structure": "a measured one from the Crystallography Open Database"}, "ground_state": {"method": "r²SCAN+rVV10", "program": "our DFT code", "energy_above_hull_meV_per_atom": 166, "magnetic_order": "none"}, "notes_on_the_results": {"notes": ["The remaining notes are on the crystal's structure and ground state.", "Its volume ends 7% smaller than in the measured structure from which it began. The calculation leaves out thermal and zero-point expansion."]}, "run_times": {"this_property": ["Our DFT code, r²SCAN+rVV10 single point with density of states (68 atoms, 4×4×4 k-mesh, 8×8×8 k-mesh for the density of states): 2.9 min on 16 vCPUs (Intel Xeon)."]}}